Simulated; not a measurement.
{"formula": "C8H17N3O4S2", "space_group": "P2_1", "property": "spin–orbit splittings at the band edges", "method": {"name": "r²SCAN with spin–orbit coupling", "program": "dft", "known_error": "In our tests on 11 semiconductors with no atom heavier than tellurium, r²SCAN's split-off energies were typically 5% under the measured ones (in Carrier and Wei, arXiv:cond-mat/0403409), while its gaps are usually too narrow, and its spin splittings have had only one test against measurement (Sakano et al., arXiv:1205.3005)."}, "notes": ["The bands, and so the gap, were made self-consistent with spin–orbit coupling, with no atom moved.", "Coordinates of k are in the reciprocal axes of the conventional cell.", "The remaining notes are on the crystal's structure and ground state.", "In a crystal of molecules, the gap in r²SCAN+rVV10 was typically 35 to 45% narrower than by G₀W₀ in our tests."], "structure": {"cell": {"a": 5.944, "b": 13.812, "c": 7.747, "beta": 106.34}, "sites": [["C", "2a", 0.0695, 0, 0.2561], ["C", "2a", 0.0895, 0.4592, 0.6398], ["C", "2a", 0.0996, 0.1989, 0.8953], ["C", "2a", 0.124, 0.3997, 0.1946], ["C", "2a", 0.1695, 0.4519, 0.059], ["C", "2a", 0.1962, 0.9015, 0.0328], ["C", "2a", 0.237, 0.8185, 0.7617], ["C", "2a", 0.4034, 0.6328, 0.4824], ["H", "2a", -0.0241, 0.1501, 0.9311], ["H", "2a", 0.0414, 0.0776, 0.2324], ["H", "2a", 0.0197, 0.2322, 0.7652], ["H", "2a", 0.0449, 0.494, 0.5082], ["H", "2a", 0.0641, 0.3813, 0.6202], ["H", "2a", 0.1185, 0.7714, 0.6658], ["H", "2a", 0.1596, 0.2542, 0.9982], ["H", "2a", 0.2529, 0.9884, 0.3281], ["H", "2a", 0.2333, 0.3806, 0.3265], ["H", "2a", 0.2735, 0.4739, 0.7081], ["H", "2a", 0.2146, 0.6375, 0.4232], ["H", "2a", 0.3115, 0.8718, 0.6899], ["H", "2a", 0.3255, 0.4886, 0.0492], ["H", "2a", 0.37, 0.8865, 0.1171], ["H", "2a", 0.3738, 0.776, 0.8529], ["H", "2a", 0.4481, 0.6405, 0.6283], ["H", "2a", 0.4706, 0.5647, 0.4458], ["O", "2a", 0.2098, 0.2228, 0.5049], ["O", "2a", 0.2717, 0.0519, 0.7611], ["O", "2a", 0.424, 0.8173, 0.4168], ["O", "2a", 0.477, 0.1072, 0.0663], ["N", "2a", 0.0335, 0.9523, 0.0811], ["N", "2a", 0.1045, 0.8686, 0.8665], ["N", "2a", 0.4913, 0.7088, 0.1861], ["S", "2a", 0.3497, 0.1331, 0.8826], ["S", "2a", 0.4575, 0.2275, 0.6024]], "relaxed_in": "r²SCAN+rVV10", "starting_structure": "a measured one from the Crystallography Open Database"}, "values": {"r²SCAN_gap_without_the_coupling_eV": 5.12, "r²SCAN_gap_with_the_coupling_eV": 5.12, "valence_top_at": "Γ", "conduction_bottom_at": "zone-boundary point k = (0.5, 0, −0.5)", "valence_spin_splitting_meV": 0, "valence_spin_splitting_coefficient_α_eV_Å": "under 0.05", "conduction_spin_splitting_meV": 0, "conduction_spin_splitting_coefficient_α_eV_Å": "under 0.05"}, "ground_state": {"method": "r²SCAN+rVV10", "program": "dft", "energy_above_hull_meV_per_atom": 205, "magnetic_order": "none"}, "notes_on_the_results": {"notes": ["Without the coupling, neither edge is a threefold level that lies clear of the other bands, so no split-off energy is given.", "Spins at the valence edge: the band's two branches lie within 1 meV of each other. Near Γ they have no splitting that is linear in k, or one with a coefficient under 0.05 eV Å.", "Spins at the conduction edge: the band's two branches lie within 1 meV of each other. Near the zone-boundary point k = (0.5, 0, −0.5) they have no splitting that is linear in k, or one with a coefficient under 0.05 eV Å.", "The remaining notes are on the crystal's structure and ground state.", "Its volume ends 5% smaller than in the measured structure from which it began. The calculation leaves out thermal and zero-point expansion."]}, "run_times": {"this_property": ["r²SCAN single point, 2 runs (68 atoms): 17 s (20 k-points) and 49 s (72 k-points) on 16 vCPUs (Intel Xeon).", "r²SCAN single point with band energies, 2 runs (68 atoms, 20 k-points): 26 s (bands at 18 k-points) and 51 s (bands at 48 k-points) on 16 vCPUs (Intel Xeon).", "r²SCAN+SOC single point with band energies (68 atoms, 20 k-points, with a search for the band edges over many further k-points): 5.1 min on 16 vCPUs (Intel Xeon).", "Together these used 2.0 vCPU-hours."]}}